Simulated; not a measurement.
{"material": "amorphous SiO₂/largely crystalline HfO₂ with an oxide layer of 50% Gd and 50% La, at 10.9×10¹⁴ cations/cm²", "family": "thinner and thicker dipole layers between amorphous silica and largely crystalline hafnia", "design": {"dopant": "Gd", "codopant": "La", "share": 50, "cations": 12}, "added_cations_1e14_per_cm2": {"Gd": 5.44, "La": 5.44}, "method": "Learned potentials made this structure. NEP89 quenched the two films, and PET-MAD relaxed them, and then, with every mass set to 25 u, melted the middle of the stack at 5000 K, held it at 3200 K for 4.5 ps, cooled it to 1400 K in 9 ps and then to 100 K, and relaxed it. r²SCAN in VASP at 420 eV (PAW, Γ point, dipole correction) then relaxed it for up to 12 steps, towards 0.12 eV/Å. Atoms tagged 0 stayed where the potentials put them, and those tagged 2 moved as one body. A threshold shift is the vacuum step of a blank, which is the same stack with a layer of HfO₂, less this stack's. The learned potential is poor for open 4f shells, so it melted Y in place of Gd, and only the DFT relaxation tells the two apart. There Gd is trivalent, with its 4f electrons held in the core, so their levels are left out of the gap. Our DFT code has no PAW file of Eu, Gd or Yb with 4f in the core, so VASP calculated these cells. The undoped ones are our DFT code's. The blank's layer has as many cations as this one. What HSE06 adds to the blank is taken from a blank with eight. No cell was tested for whether bonds still join the silica to the hafnia.", "check_against_measurements": "At this dose the method failed its check. With La, Al and Y, mean shifts from the blank were 0.37 V off, where predicting no shift gives 0.29, though the three came out in the measured order. From the stack with no layer, which wasn't the check's zero, they were 0.20 V off. The measured values were interpolated or scaled from other doses, and the other elements and quantities are unchecked at this one. Measured with Gd alone, in other stacks: about −0.35 V from a cap of unknown dose, though +0.11 V without the gate's silicon overlayer (Caraveo-Frescas et al., Applied Physics Letters, 2012). Measured with La alone, in other stacks: −55 mV for each 10¹⁴/cm² (Suarez-Segovia et al., IEEE Electron Device Letters), and −0.35 V from a cap of unknown dose (Sato et al., VLSI Symposium 2008).", "limits": "There is no silicon channel, gate metal or fixed charge, and the layer was put at the interface by hand. The potentials have no explicit long-range electrostatics. PET-MAD's energies favour large dipoles more than r²SCAN's do, so it probably exaggerates differences between layers. The slab's free faces can set its gap. The melt's height is fixed by an assumed volume for each oxide, which the added thickness mostly repeats.", "note": "This is one small glass. Its step scatters from glass to glass by 0.6 to 1.2 V, depending on the layer, so only the mean of many is a prediction. A state's shares are of its weight inside VASP's PAW spheres, and another division would give other shares.", "zero_of_the_shifts": "The blank only adds HfO₂ to HfO₂, which should shift nothing, yet its vacuum step lies 0.41 ± 0.05 V from that of the stack with no layer, for an unknown cause. So the zero of these shifts is unsure by about that much, and those from the blank were mostly more negative than the measured ones.", "threshold_shift_of_all_cells_V": {"mean": -0.717, "standard_error": 0.077, "cells": 127, "mean_from_the_stack_with_no_layer": -0.307}, "r2SCAN": {"vacuum_step_hafnia_less_silica_eV": -1.675, "slab_gap_eV": 3.84, "highest_filled_state_shares": {"O": 0.9, "Si": 0.01, "Hf": 0.0, "Gd": 0.06, "La": 0.03}, "lowest_empty_state_shares": {"O": 0.14, "Si": 0.0, "Hf": 0.86, "Gd": 0.0, "La": 0.0}, "threshold_shift_V": -0.154, "largest_force_left_eV_per_angstrom": 0.336, "dopants": {"Gd": {"effective_coordination_number": 4.95, "oxygen_bond_angstrom": 2.256, "share_of_its_oxygens_on_Si": 0.38, "share_of_its_oxygens_on_Hf": 0.42}, "La": {"effective_coordination_number": 5.84, "oxygen_bond_angstrom": 2.442, "share_of_its_oxygens_on_Si": 0.34, "share_of_its_oxygens_on_Hf": 0.48}}, "Si_O_Si_bridges": 42, "oxygens_on_one_Si": 12, "O_O_bonds": 0}, "structure_from_the_learned_potentials": {"cell_angstrom": [10.5, 10.5, 31.0], "elements": "O Si O O O O Si O O O Si O O O Si O O Si O Si O Si O O O Si O Si Si O Si Si O O O O Si O O O O O Si O O O O O Si Si Si Si O O O O O O O O Si O O Si Si Si O O Si O Si O O Hf O Hf Hf Hf Hf O Hf O Hf Hf O O Hf O Hf O Hf O Hf O O Hf O O O Hf O Hf O O O O O O O O O O Hf O O O O O O O O O O O Hf Hf Hf O Hf O O Hf O O O O Hf O Hf O Hf O O O O O O O Gd O O La La Gd O Gd La O O O Gd O La O O Gd La O La O O Gd O O", "tags": "010100001001101001000101011101000010001111011110110101011011111010010011112211221221121212112222111112212221122121222111122212211112121112222121111111111111111111111111111111", "positions_angstrom": [[2.121, 7.28, 5.371], [6.705, 9.445, 9.846], [10.264, 1.556, 8.106], [0.554, 7.328, 12.369], [2.691, 8.242, 7.86], [8.355, 8.876, 6.926], [4.831, 10.38, 6.255], [0.05, 10.174, 6.145], [4.626, 6.882, 18.292], [6.27, 8.581, 8.494], [0.687, 0.964, 6.882], [10.418, 2.053, 15.34], [1.465, 4.93, 11.503], [10.127, 7.461, 5.742], [0.75, 6.344, 11.106], [0.096, 8.623, 8.158], [5.405, 4.219, 6.521], [5.804, 4.739, 10.089], [1.073, 3.748, 7.711], [0.381, 2.865, 8.865], [3.674, 9.359, 5.676], [8.874, 4.679, 10.512], [3.021, 3.514, 5.848], [5.098, 5.422, 11.417], [0.8, 4.905, 5.387], [8.017, 4.054, 13.483], [0.627, 2.7, 12.685], [5.8, 9.978, 12.466], [0.868, 6.426, 5.955], [0.567, 7.188, 18.759], [1.425, 3.586, 6.136], [3.498, 0.993, 8.477], [4.831, 1.484, 5.781], [4.603, 10.494, 7.847], [8.163, 9.128, 10.392], [6.742, 6.724, 6.764], [9.913, 8.779, 6.696], [4.023, 2.496, 8.079], [3.816, 0.998, 10.06], [2.253, 1.5, 14.45], [5.655, 9.104, 11.108], [6.644, 5.099, 13.513], [6.857, 8.356, 7.008], [3.185, 2.901, 12.135], [4.606, 9.71, 13.549], [7.387, 5.037, 10.028], [5.601, 3.116, 10.259], [1.055, 6.288, 7.574], [1.014, 2.57, 14.26], [5.145, 5.602, 13.022], [1.317, 7.613, 8.464], [4.368, 8.412, 14.552], [0.813, 2.128, 5.733], [9.761, 6.04, 10.506], [2.126, 0.716, 7.625], [5.457, 1.09, 12.08], [9.585, 3.613, 9.533], [6.137, 9.443, 6.012], [8.73, 4.185, 12.04], [1.546, 7.205, 9.992], [5.329, 1.524, 10.472], [1.41, 2.644, 10.103], [7.533, 2.589, 13.8], [5.452, 5.758, 7.134], [3.034, 4.668, 15.189], [3.242, 7.932, 6.343], [4.287, 6.706, 6.528], [6.447, 0.602, 9.72], [4.372, 2.923, 6.536], [5.309, 5.519, 8.741], [1.749, 3.278, 11.592], [4.847, 7.105, 13.579], [5.712, 1.541, 15.521], [7.653, 5.83, 20.303], [2.595, 3.343, 23.608], [4.345, 4.757, 24.094], [4.41, 5.506, 19.771], [9.596, 3.213, 21.414], [4.344, 10.005, 24.107], [6.099, 5.869, 23.813], [6.264, 8.532, 21.563], [9.594, 3.34, 23.612], [0.844, 4.755, 24.094], [2.376, 8.336, 21.491], [4.357, 4.444, 21.9], [2.594, 0.617, 23.811], [9.565, 8.583, 21.542], [4.344, 8.631, 25.579], [0.846, 0.571, 20.295], [7.841, 3.382, 25.566], [4.315, 0.28, 19.834], [5.615, 1.665, 19.118], [9.596, 2.089, 25.196], [2.594, 8.591, 23.624], [4.341, 3.385, 25.564], [0.846, 10.003, 24.107], [7.152, 4.76, 16.784], [7.943, 7.206, 18.816], [10.001, 1.976, 19.671], [0.912, 5.617, 19.995], [2.341, 9.591, 19.954], [7.847, 4.755, 24.097], [0.844, 6.189, 25.624], [6.274, 4.374, 19.92], [4.345, 0.946, 25.624], [6.092, 3.345, 23.61], [6.092, 8.593, 23.624], [2.556, 4.305, 20.022], [7.831, 4.508, 22.013], [0.845, 0.945, 25.626], [0.848, 3.384, 25.564], [9.793, 9.636, 19.774], [2.595, 7.336, 25.203], [4.396, 1.834, 21.51], [7.85, 6.189, 25.627], [9.594, 0.612, 23.816], [6.097, 0.618, 23.813], [2.825, 6.788, 20.309], [4.188, 9.787, 18.104], [7.969, 2.098, 17.295], [0.808, 9.783, 21.993], [9.596, 5.867, 23.809], [9.593, 8.589, 23.622], [4.345, 6.19, 25.623], [6.08, 3.083, 21.478], [7.843, 10.003, 24.109], [6.095, 2.093, 25.194], [8.058, 7.278, 21.632], [2.696, 3.008, 21.548], [7.817, 2.092, 21.245], [7.881, 9.784, 22.003], [2.596, 2.094, 25.193], [4.31, 9.393, 21.79], [2.594, 5.87, 23.808], [5.763, 6.795, 20.742], [2.526, 1.622, 19.633], [9.573, 8.251, 17.858], [7.845, 0.944, 25.629], [9.596, 7.336, 25.203], [0.845, 8.631, 25.579], [6.097, 7.338, 25.205], [0.579, 7.238, 21.442], [7.84, 8.629, 25.58], [9.472, 6.86, 16.408], [2.845, 8.655, 15.07], [0.621, 9.328, 17.027], [1.54, 4.114, 14.644], [9.952, 9.902, 13.982], [6.012, 8.523, 17.957], [7.994, 9.514, 17.291], [3.62, 3.375, 15.975], [7.311, 6.632, 15.418], [7.922, 0.789, 19.217], [2.49, 3.228, 18.042], [0.842, 4.538, 18.123], [5.856, 3.006, 17.196], [0.215, 6.38, 14.479], [0.8, 4.494, 21.891], [6.14, 9.645, 19.9], [4.115, 4.671, 13.907], [4.335, 2.098, 13.939], [9.022, 4.651, 14.624], [9.292, 3.962, 17.029], [7.214, 9.85, 13.199], [8.659, 7.189, 13.738], [9.054, 8.753, 12.362], [7.946, 0.759, 15.146], [4.32, 4.195, 18.274], [2.627, 7.956, 17.666], [9.439, 4.79, 20.0], [0.909, 1.936, 21.77], [1.14, 10.19, 15.127], [2.644, 6.052, 15.844], [5.44, 8.301, 15.764]]}, "structure_after_r2SCAN": {"cell_angstrom": [10.5, 10.5, 31.0], "elements": "O Si O O O O Si O O O Si O O O Si O O Si O Si O Si O O O Si O Si Si O Si Si O O O O Si O O O O O Si O O O O O Si Si Si Si O O O O O O O O Si O O Si Si Si O O Si O Si O O Hf O Hf Hf Hf Hf O Hf O Hf Hf O O Hf O Hf O Hf O Hf O O Hf O O O Hf O Hf O O O O O O O O O O Hf O O O O O O O O O O O Hf Hf Hf O Hf O O Hf O O O O Hf O Hf O Hf O O O O O O O Gd O O La La Gd O Gd La O O O Gd O La O O Gd La O La O O Gd O O", "tags": "010100001001101001000101011101000010001111011110110101011011111010010011112211221221121212112222111112212221122121222111122212211112121112222121111111111111111111111111111111", "positions_angstrom": [[2.121, 7.28, 5.371], [6.725, 9.454, 9.808], [10.264, 1.556, 8.106], [0.678, 7.3, 12.388], [2.691, 8.242, 7.86], [8.355, 8.876, 6.926], [4.831, 10.38, 6.255], [0.05, 10.174, 6.145], [4.602, 6.693, 18.111], [6.27, 8.581, 8.494], [0.687, 0.964, 6.882], [10.419, 1.983, 15.276], [1.497, 4.871, 11.503], [10.127, 7.461, 5.742], [0.8, 6.299, 11.127], [0.096, 8.623, 8.158], [5.405, 4.219, 6.521], [5.824, 4.72, 10.053], [1.073, 3.748, 7.711], [0.381, 2.865, 8.865], [3.674, 9.359, 5.676], [8.868, 4.647, 10.527], [3.021, 3.514, 5.848], [5.08, 5.412, 11.338], [0.8, 4.905, 5.387], [7.933, 3.948, 13.43], [0.672, 2.609, 12.645], [5.814, 9.938, 12.407], [0.868, 6.426, 5.955], [0.605, 7.068, 18.593], [1.425, 3.586, 6.136], [3.498, 0.993, 8.477], [4.831, 1.484, 5.781], [4.603, 10.494, 7.847], [8.192, 9.133, 10.315], [6.742, 6.724, 6.764], [9.913, 8.779, 6.696], [4.023, 2.496, 8.079], [3.83, 0.984, 10.055], [2.296, 1.437, 14.462], [5.666, 9.08, 11.048], [6.62, 5.058, 13.42], [6.857, 8.356, 7.008], [3.228, 2.835, 12.106], [4.604, 9.7, 13.485], [7.404, 5.045, 10.011], [5.638, 3.1, 10.227], [1.055, 6.288, 7.574], [1.047, 2.482, 14.221], [5.134, 5.591, 12.928], [1.317, 7.613, 8.464], [4.396, 8.368, 14.449], [0.813, 2.128, 5.733], [9.762, 6.006, 10.638], [2.126, 0.716, 7.625], [5.516, 1.049, 12.026], [9.608, 3.644, 9.511], [6.137, 9.443, 6.012], [8.663, 3.995, 11.987], [1.539, 7.167, 9.981], [5.355, 1.512, 10.434], [1.421, 2.602, 10.081], [7.305, 2.54, 13.799], [5.452, 5.758, 7.134], [3.063, 4.611, 15.084], [3.242, 7.932, 6.343], [4.287, 6.706, 6.528], [6.466, 0.601, 9.665], [4.372, 2.923, 6.536], [5.309, 5.519, 8.741], [1.795, 3.215, 11.566], [4.87, 7.104, 13.453], [5.695, 1.307, 15.58], [7.653, 5.66, 20.143], [2.574, 3.15, 23.383], [4.325, 4.564, 23.869], [4.385, 5.344, 19.606], [9.579, 3.058, 21.217], [4.324, 9.811, 23.882], [6.079, 5.676, 23.589], [6.277, 8.343, 21.374], [9.573, 3.146, 23.387], [0.824, 4.561, 23.869], [2.339, 8.161, 21.297], [4.355, 4.253, 21.651], [2.574, 0.424, 23.586], [9.541, 8.391, 21.339], [4.323, 8.437, 25.354], [0.846, 0.412, 20.13], [7.821, 3.188, 25.342], [4.311, 0.11, 19.783], [5.677, 1.607, 19.283], [9.575, 1.895, 24.971], [2.574, 8.398, 23.399], [4.321, 3.192, 25.34], [0.826, 9.809, 23.882], [7.154, 4.667, 16.656], [8.045, 7.114, 18.743], [10.024, 1.832, 19.498], [0.894, 5.464, 19.8], [2.344, 9.447, 19.805], [7.826, 4.562, 23.872], [0.824, 5.996, 25.4], [6.279, 4.233, 19.69], [4.325, 0.753, 25.399], [6.072, 3.151, 23.385], [6.072, 8.399, 23.399], [2.485, 4.143, 19.839], [7.836, 4.354, 21.792], [0.825, 0.752, 25.401], [0.827, 3.19, 25.34], [9.811, 9.482, 19.597], [2.575, 7.143, 24.978], [4.308, 1.639, 21.428], [7.83, 5.995, 25.402], [9.574, 0.418, 23.591], [6.077, 0.424, 23.588], [2.823, 6.624, 20.145], [4.221, 9.698, 18.02], [7.994, 1.969, 17.233], [0.775, 9.598, 21.794], [9.576, 5.674, 23.584], [9.573, 8.395, 23.398], [4.325, 5.997, 25.398], [6.024, 2.843, 21.168], [7.823, 9.809, 23.884], [6.075, 1.9, 24.97], [8.032, 7.1, 21.482], [2.652, 2.838, 21.344], [7.834, 1.948, 21.093], [7.882, 9.602, 21.789], [2.576, 1.9, 24.968], [4.298, 9.22, 21.602], [2.573, 5.676, 23.584], [5.767, 6.645, 20.509], [2.532, 1.458, 19.498], [9.614, 8.142, 17.725], [7.825, 0.75, 25.404], [9.576, 7.142, 24.978], [0.825, 8.437, 25.354], [6.076, 7.145, 24.98], [0.557, 7.072, 21.234], [7.82, 8.436, 25.356], [9.497, 6.754, 16.285], [2.871, 8.533, 14.97], [0.653, 9.247, 16.917], [1.558, 4.02, 14.619], [9.898, 9.852, 13.929], [6.026, 8.365, 17.851], [8.031, 9.368, 17.131], [3.739, 3.344, 15.83], [7.351, 6.559, 15.3], [7.95, 0.613, 19.111], [2.423, 3.019, 17.84], [0.856, 4.46, 17.913], [5.896, 2.914, 17.153], [0.239, 6.239, 14.403], [0.773, 4.325, 21.699], [6.14, 9.519, 19.773], [4.07, 4.699, 13.778], [4.442, 2.0, 13.924], [8.987, 4.537, 14.531], [9.3, 3.84, 16.915], [7.215, 9.761, 13.155], [8.693, 7.062, 13.608], [9.099, 8.687, 12.27], [7.931, 0.627, 15.109], [4.258, 3.982, 18.188], [2.643, 7.839, 17.52], [9.437, 4.636, 19.786], [0.891, 1.757, 21.605], [1.176, 10.058, 14.972], [2.643, 5.97, 15.772], [5.473, 8.234, 15.649]]}, "run_times": ["melt and quench of 2 cells with the learned potential PET-MAD, 64 runs (174 atoms): 2,532 to 4,941 s each on 4 vCPUs (AMD EPYC, Intel Xeon).", "r²SCAN relaxation in VASP, 127 runs (174 atoms): 2,236 to 8,205 s each on 16 vCPUs (AMD EPYC, Intel Xeon).", "HSE06 single point in VASP, 4 runs (174 atoms): 1,864 to 2,504 s each on 16 vCPUs (AMD EPYC, Intel Xeon)."]}